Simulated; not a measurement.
{"formula": "FrKI2", "space_group": "R-3m", "property": "electric field gradients and quadrupole couplings", "method": {"name": "r²SCAN+rVV10", "program": "dft", "known_error": "In our tests on 74 crystals, 83 quadrupole couplings of various elements lay typically 10% from the measured ones, and within 25% four times in five, though small ones can be far off."}, "notes": ["The gradients are for atoms at rest. Vzz is the tensor's principal value of largest size. A coupling is the size of eQVzz/h, for the isotope's tabulated quadrupole moment Q (Stone, IAEA, INDC(NDS)-0833, 2021).", "Spin–orbit coupling is left out, which can move the gradients at and beside I. In our tests it moved some heavy elements' by next to nothing, and Bi's in Bi₂Se₃ by over half.", "We haven't compared a gradient at Fr with measurement, so the known error doesn't cover it.", "The remaining notes are on the crystal's structure and ground state.", "Nearly all the compounds of Fr from which the hull is built are copies of like elements' compounds, so a missing competing phase is likelier than usual.", "The gap of a halide in r²SCAN+rVV10 is typically 25 to 35% too narrow, by our tests.", "With spin–orbit coupling a gap in r²SCAN+rVV10 is usually too narrow, so it needn't be nearer the real one than the gap without."], "structure": {"cell": {"a": 5.177, "c": 26.215}, "sites": [["Fr", "3a", 0, 0, 0], ["K", "3b", 0, 0, 0.5], ["I", "6c", 0, 0, 0.2393]], "relaxed_in": "r²SCAN+rVV10", "starting_structure": "a guess, made by putting other elements into another crystal's structure, with its cell estimated from like compounds, by learned potentials and a fit to DFT's volumes"}, "values": {"sites": {"Fr": {"Vzz_1e21_V_per_m2": -9.82, "asymmetry": 0.0}, "K": {"Vzz_1e21_V_per_m2": 0.44, "asymmetry": 0.0, "isotope": "39K", "quadrupole_coupling_size_MHz": 0.635, "highest_NQR_line_MHz": 0.318}, "I": {"Vzz_1e21_V_per_m2": 0.049, "asymmetry": 0.0, "Vzz_axis": "along c", "isotope": "127I", "quadrupole_coupling_size_MHz": 0.811, "highest_NQR_line_MHz": 0.243}}}, "ground_state": {"method": "r²SCAN+rVV10", "program": "dft", "energy_above_hull_meV_per_atom": 38, "magnetic_order": "none"}, "notes_on_the_results": {"notes": ["By Löwdin's projections, I's p orbital along the axis of Vzz holds 1.92 electrons, and the two across it 1.92 each on average. These counts move charge from anions to cations, so they compare only between sites with like neighbours, and to about 0.03 electron. In our tests an imbalance of under 0.2 electron followed the gradient poorly."]}, "run_times": {"this_property": ["r²SCAN+rVV10 single point with electric field gradients (4 atoms, 196 k-points): 17 s on 4 vCPUs (Intel Xeon).", "r²SCAN+rVV10 single point (4 atoms, 196 k-points): 19 s on 4 vCPUs (Intel Xeon).", "Together these used 2.4 vCPU-minutes."]}}